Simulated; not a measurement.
{"formula": "CaB5O7F3", "space_group": "Cmc2_1", "property": "Seebeck coefficient against doping and temperature", "of": {"carriers": "holes"}, "method": {"name": "Boltzmann equation at a constant relaxation time, on r²SCAN's bands with spin–orbit coupling", "program": "The DFT code and BoltzTraP2 26.3.1", "known_error": "In our only tests with gaps over 1 eV in r²SCAN, on three oxides and TiCoSb, whose gaps reach 2.2 eV, it fell short of all 14 measured coefficients, typically by a third."}, "notes": ["BoltzTraP2 interpolated the bands from 102 k-points that symmetry leaves distinct, and misses further points near the edges by about 1 meV.", "Each mass is that of one parabolic band with as many holes and the same conductivity or Seebeck coefficient.", "The values without an axis are for grains of all orientations side by side.", "While one sign of carrier conducts, the coefficient depends on how the relaxation time changes with energy, and not on its length. The second set of values has scattering in proportion to the density of states, which in doped crystals missed measurements by more, nearly always falling short, and sometimes had the wrong sign.", "Doping only moves the Fermi level in the static crystal's bands, which is crude at 10²¹ per cm³. Phonon drag and polarons are left out, and whether the crystal can be so doped or so heated isn't calculated.", "The remaining notes are on the crystal's structure and ground state.", "The gap in r²SCAN is typically 20 to 30% too narrow, by our tests."], "caution": "Some of these results are doubtful; see the notes after them.", "values": {"net_doping_per_cm3": [1e+18, 1e+19, 1e+20, 1e+21], "seebeck_coefficient_microvolt_per_K": {"300 K": [676, 478, 285, 122], "600 K": [767, 569, 372, 181], "900 K": [803, 604, 406, 209]}, "seebeck_coefficient_with_scattering_by_density_of_states_microvolt_per_K": {"300 K": [603, 405, 213, 61], "600 K": [704, 506, 309, 128], "900 K": [757, 559, 361, 169]}, "seebeck_coefficient_by_axis_microvolt_per_K": {"a": {"300 K": [652, 454, 258, 79], "600 K": [729, 530, 333, 142], "900 K": [785, 586, 389, 197]}, "b": {"300 K": [635, 437, 241, 60], "600 K": [714, 515, 318, 128], "900 K": [769, 571, 373, 182]}, "c": {"300 K": [689, 491, 298, 136], "600 K": [779, 580, 383, 190], "900 K": [808, 609, 411, 212]}}, "conductivity_over_relaxation_time_1e18_per_ohm_m_s": {"300 K": [0.008, 0.08, 0.78, 6.7], "600 K": [0.0059, 0.059, 0.59, 5.3], "900 K": [0.0044, 0.044, 0.44, 4.0]}, "conductivity_over_relaxation_time_by_axis_1e18_per_ohm_m_s": {"a": {"300 K": [0.0043, 0.043, 0.41, 2.9], "600 K": [0.0024, 0.024, 0.24, 1.9], "900 K": [0.0016, 0.016, 0.15, 1.3]}, "b": {"300 K": [0.0026, 0.025, 0.24, 1.4], "600 K": [0.0013, 0.013, 0.12, 0.89], "900 K": [0.00075, 0.0075, 0.074, 0.61]}, "c": {"300 K": [0.017, 0.17, 1.7, 16], "600 K": [0.014, 0.14, 1.4, 13], "900 K": [0.011, 0.11, 1.1, 10]}}, "fermi_level_below_the_valence_band_top_eV": {"300 K": [-0.14, -0.08, -0.02, 0.07], "600 K": [-0.34, -0.22, -0.1, 0.03], "900 K": [-0.57, -0.39, -0.21, -0.02]}, "conductivity_mass_in_electron_masses": {"300 K": [3.5, 3.5, 3.6, 4.2], "600 K": [4.7, 4.7, 4.8, 5.3], "900 K": [6.4, 6.4, 6.4, 7.0]}, "seebeck_mass_in_electron_masses": {"300 K": [4.1, 4.1, 4.2, 4.6], "600 K": [4.2, 4.2, 4.2, 4.1], "900 K": [3.7, 3.7, 3.6, 3.5]}, "highest_power_factor_over_relaxation_time_1e10_W_per_m_K2_s": {"300 K": 10, "600 K": 17, "900 K": 18}, "doping_at_that_power_factor_per_cm3": {"300 K": 8e+20, "600 K": 1e+21, "900 K": 1e+21}, "seebeck_coefficient_at_that_power_factor_microvolt_per_K": {"300 K": 138, "600 K": 181, "900 K": 209}, "gap_of_these_bands_eV": 7.56}, "structure": {"cell": {"a": 9.895, "b": 8.38, "c": 7.947}, "sites": [["Ca", "4a", 0, 0.2393, 0], ["B", "4a", 0, 0.1726, 0.3772], ["B", "8b", 0.1338, 0.3618, 0.5769], ["B", "8b", 0.2362, 0.2328, 0.3245], ["O", "4a", 0, 0.3119, 0.4978], ["O", "8b", 0.1158, 0.1748, 0.2691], ["O", "8b", 0.1441, 0.2936, 0.7436], ["O", "8b", 0.2449, 0.3172, 0.4703], ["F", "4a", 0, 0.0317, 0.4782], ["F", "8b", 0.1304, 0.4685, 0.0884]], "relaxed_in": "r²SCAN", "starting_structure": "a calculated one from the Open Quantum Materials Database"}, "ground_state": {"method": "r²SCAN", "program": "dft", "energy_above_hull_meV_per_atom": 0, "magnetic_order": "none"}, "notes_on_the_results": {"notes": ["The bands have a gap of 7.56 eV, against a gap of 7.56 eV without spin–orbit coupling.", "Within 0.3 eV of their top, the valence bands have maxima at Γ (one valley), at the zone-boundary point k = (0.5, 0.5, 0) (one valley, 0.13 eV lower) and at the zone-boundary point k = (0, 0, 0.5) (one valley, in one spin–orbit branch, 0.29 eV lower). Here k is in the reciprocal axes of the conventional cell. Valleys with a barrier of under 15 meV between them count as one. Where the coupling parts the spins, a valley that is named for a point may lie beside it.", "The highest power factor is sought among the dopings of 10¹⁷ to 10²¹ per cm³ that give the coefficient the carriers' own sign, and leave the Fermi level within 0.5 eV of the gap. At 600 and 900 K it is still rising at one of those limits."]}, "run_times": {"this_property": ["r²SCAN+SOC single point with band energies, 3 runs (32 atoms, 32 k-points): from 13 s (bands at 9 k-points) to 3.5 min (bands at 89 k-points) on 16 vCPUs, summing to 5.1 min.", "BoltzTraP2, band interpolation and Boltzmann transport (32 atoms, 36 bands, 102 irreducible k-points): 10 s on 4 vCPUs (AMD EPYC).", "BoltzTraP2, band interpolation and search for valleys (32 atoms, 36 bands, 102 irreducible k-points): 3 s on 4 vCPUs (AMD EPYC).", "Together these used 83 vCPU-minutes."]}}